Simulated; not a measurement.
{"formula": "ZrF4", "space_group": "P2_1/c", "property": "electric field gradients and quadrupole couplings", "method": {"name": "r²SCAN", "program": "dft", "known_error": "In our tests on 74 crystals, 83 quadrupole couplings of various elements lay typically 10% from the measured ones, and within 25% four times in five, though small ones can be far off."}, "notes": ["The gradients are for atoms at rest. Vzz is the tensor's principal value of largest size. A coupling is the size of eQVzz/h, for the isotope's tabulated quadrupole moment Q (Stone, IAEA, INDC(NDS)-0833, 2021). A site's number counts its element's sites in the structure's order.", "The remaining notes are on the crystal's structure and ground state.", "The measured crystal that matches it was made under high pressure, and may be only metastable at normal pressure.", "The gap of a halide in r²SCAN is typically 25 to 35% too narrow, by our tests."], "caution": "Some of these results are doubtful; see the notes after them.", "values": {"sites": {"Zr": {"Vzz_1e21_V_per_m2": 2.49, "asymmetry": 0.94, "Vzz_axis": "at 57° to its shortest bond (to F)", "isotope": "91Zr", "quadrupole_coupling_size_MHz": 10.6, "highest_NQR_line_MHz": 2.84}, "F1": {"Vzz_1e21_V_per_m2": 9.61, "asymmetry": 0.36}, "F2": {"Vzz_1e21_V_per_m2": 7.2, "asymmetry": 0.44}, "F3": {"Vzz_1e21_V_per_m2": 9.72, "asymmetry": 0.26}, "F4": {"Vzz_1e21_V_per_m2": 10.0, "asymmetry": 0.33}}}, "structure": {"cell": {"a": 5.589, "b": 5.602, "c": 7.981, "beta": 105.93}, "sites": [["Zr", "4e", 0.2117, 0.1667, 0.1698], ["F", "4e", 0.0052, 0.0398, 0.7086], ["F", "4e", 0.1413, 0.6579, 0.5214], ["F", "4e", 0.3132, 0.2407, 0.4522], ["F", "4e", 0.4826, 0.0422, 0.7348]], "relaxed_in": "r²SCAN", "starting_structure": "a measured one from the Crystallography Open Database"}, "ground_state": {"method": "r²SCAN", "program": "dft", "energy_above_hull_meV_per_atom": 0, "magnetic_order": "none"}, "notes_on_the_results": {"notes": ["Where the asymmetry is near 1, Vzz's sign and axis say little."]}, "run_times": {"this_property": ["r²SCAN single point with electric field gradients (20 atoms, 180 k-points): 7 s on 16 vCPUs (AMD EPYC)."]}}